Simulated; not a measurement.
{"formula": "Na2SrPuO4", "space_group": "P2/m", "property": "relaxed structure and formation energy", "method": {"name": "r²SCAN", "program": "dft", "known_error": "On compounds of Pa to Cm in our tests, with or without rVV10, it missed over 50 measured formation enthalpies by 0.07 to 0.08 eV per atom and 147 volumes by 2.2% on average."}, "notes": ["A learned potential took the relaxation's first steps, and DFT finished it. No distortion of lower symmetry was looked for, except any that an order of spins or orbitals brings, so the crystal may be unstable against one.", "The values with spin–orbit coupling rest on a further run, with no atom moved and the spins started along c. All the others leave it out. With Pa to Cm we haven't tested the coupling's effect on the formation energy against measurement, and it can differ much between functionals and between programs.", "The hull is built from a list of measured and predicted phases of these elements, in the same method. Most of those were relaxed by a learned potential and then loosely by DFT, which in a few left the potential's cell as it was.", "In our tests the cohesive energies of Th to Cm missed by up to 1 eV per atom.", "The density takes Pu's mass number as 244.", "A label such as Na1 counts that element's sites, in the structure's order.", "The formation energy is relative to bcc Na, fcc Sr (ferromagnetic in r²SCAN, unlike the real metal; the moments lower that metal by about 8 meV per Sr atom), distorted δ-Pu (not its usual form, antiferromagnetic in r²SCAN, unlike the real metal) and O₂ molecules.", "Our list of phases has no other structure of this formula, so none was compared.", "A partly filled 5f shell has several states in r²SCAN, and a calculation can end in one that is up to 0.1 eV per atom above the lowest, with another gap and another ranking of the magnetic orders.", "The moments on plutonium are the spins alone, without the orbital moment, which opposes the spin and is usually as large or larger. The real moments on plutonium, and their order, may be quite different, or they may vanish.", "Plutonium has no stable isotope, so this crystal is radioactive.", "Its gap is called direct or indirect in the zone of the magnetic cell, which is twice as large as the crystal's primitive cell and folds its bands. r²SCAN puts the filled 5f levels of plutonium too high and the empty ones too low, so the real gap may be much wider than r²SCAN's, as it was by 1.5 to 2 eV in our tests of three dioxides.", "With spin–orbit coupling a gap in r²SCAN is usually too narrow, so it needn't be nearer the real one than the gap without.", "r²SCAN can choose the wrong magnetic order, or give one to a crystal that really has none."], "structure": {"cell": {"a": 5.881, "b": 3.532, "c": 6.175, "beta": 110.87}, "sites": [["Na", "1a", 0, 0, 0], ["Na", "1f", 0, 0.5, 0.5], ["Sr", "1e", 0.5, 0.5, 0], ["Pu", "1g", 0.5, 0, 0.5], ["O", "2m", 0.2863, 0, 0.7212], ["O", "2n", 0.2783, 0.5, 0.2785]], "relaxed_in": "r²SCAN", "before_relaxation": {"source": "a calculated one from the Alexandria database", "space_group": "P2/m", "cell": {"a": 5.995, "b": 3.535, "c": 6.223, "beta": 111.28}, "sites": [["Na", "1a", 0, 0, 0], ["Na", "1f", 0, 0.5, 0.5], ["Sr", "1e", 0.5, 0.5, 0], ["Pu", "1g", 0.5, 0, 0.5], ["O", "2m", 0.2898, 0, 0.7173], ["O", "2n", 0.2799, 0.5, 0.2774]]}}, "values": {"formation_energy_eV_per_atom": -2.662, "energy_above_hull_meV_per_atom": 30, "cohesive_energy_eV_per_atom": 4.98, "band_gap_eV": 1.38, "gap_is_direct": false, "least_direct_gap_eV": 1.44, "density_g_per_cm3": 6.12, "volume_Å3_per_atom": 14.99, "magnetic_order": "antiferromagnetic", "kind_of_order_is_decided_in_this_method": true, "net_moment_μB_per_formula_unit": 0.0, "formation_energy_with_spin_orbit_eV_per_atom": -2.676, "band_gap_with_spin_orbit_eV": 1.17, "dimensions_of_bonding": 3, "is_polar": false, "nearest_neighbours_Å": {"Pu–O": 2.16, "Sr–O": 2.47, "Na–O": 2.48}, "neighbours": {"Na1": "6 O (4 at 2.60 and 2 at 2.80 Å) [NaO₆ octahedron, angles 86 to 94°]", "Na2": "6 O (2 at 2.48 and 4 at 2.49 Å) [NaO₆ octahedron, angles 81 to 99°]", "Sr": "6 O (4 at 2.47 and 2 at 2.50 Å) [SrO₆ octahedron, angles 77 to 103°]", "Pu": "6 O (2 at 2.16 and 4 at 2.33 Å) [PuO₆ octahedron, angles 81 to 99°]", "O1": "1 Pu at 2.16 Å, 2 Sr at 2.47 Å and 3 Na (2 at 2.49 and 1 at 2.80 Å)", "O2": "2 Pu at 2.33 Å, 3 Na (1 at 2.48 and 2 at 2.60 Å) and 1 Sr at 2.50 Å"}, "shortest_distances_of_other_pairs_Å": {"Na–Sr": 3.42, "Na–Pu": 3.42, "Na–Na": 3.53, "Sr–Sr": 3.53, "Pu–Pu": 3.53, "Sr–Pu": 3.56}, "lowest_mixture_of_other_formulas": [{"formula": "Na2PuO3", "space_group": "C2/c", "share_of_atoms": 0.75, "formation_energy_eV_per_atom": -2.598, "structure_is_by_analogy": true}, {"formula": "SrO", "space_group": "Fm-3m", "share_of_atoms": 0.25, "formation_energy_eV_per_atom": -2.976, "structure_is_from": "the Materials Project"}], "energy_above_that_mixture_meV_per_atom": 30}, "notes_on_the_results": {"notes": ["Through its 6 O, Na1 shares edges with 6 Na, 4 Sr and 2 Pu, and corners with 6 Pu. Through its 6 O, Na2 shares edges with 6 Na, 2 Sr and 4 Pu, and corners with 6 Sr. Through its 6 O, Sr shares edges with 6 Na, 2 Sr and 4 Pu, and corners with 6 Na. Through its 6 O, Pu shares edges with 6 Na, 4 Sr and 2 Pu, and corners with 6 Na."]}, "run_times": {"relaxation_and_ground_state": ["The learned potential PET-OMat, first guess at the structure, which DFT may not use (8 atoms): 6 s on 4 vCPUs (AMD EPYC).", "r²SCAN single point, 11 runs (spin-polarised): from 17 s (16 atoms, 48 k-points, light settings) to 48 s (16 atoms, 56 k-points, light settings) on 4 vCPUs (Intel Xeon), summing to 4.7 min.", "r²SCAN single point, 5 runs (spin-polarised): from 18 s (32 atoms, 24 k-points, light settings) to 27 s (8 atoms, 384 k-points) on 16 vCPUs (Intel Xeon), summing to 1.7 min.", "r²SCAN relaxation, 2 runs (spin-polarised): 49 s (8 atoms, 144 k-points, 8 steps) and 85 s (16 atoms, 168 k-points, 4 steps) on 16 vCPUs (Intel Xeon).", "r²SCAN single point with band energies, 2 runs (16 atoms, 168 k-points, spin-polarised): 19 s (bands at 10 k-points) and 38 s (bands at 69 k-points) on 16 vCPUs (Intel Xeon).", "r²SCAN single point with band energies (16 atoms, 3×3×3 k-mesh, bands at 11 k-points, spin-polarised): 33 s on 4 vCPUs (Intel Xeon).", "r²SCAN+SOC single point with band energies, 2 runs (16 atoms, 3×3×3 k-mesh): 90 s (bands at 11 k-points) and 7.0 min (with a search for the band edges over many further k-points) on 16 vCPUs (Intel Xeon).", "Together these used 3.9 vCPU-hours."]}}